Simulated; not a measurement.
{"formula": "Ni6Zn5Ge", "space_group": "Cmmm", "property": "electric field gradients and quadrupole couplings", "method": {"name": "r²SCAN", "program": "our DFT code", "known_error": "In our tests on 74 crystals, 83 quadrupole couplings of various elements lay typically 10% from the measured ones, and within 25% four times in five, though small ones can be far off."}, "notes": ["The gradients are for atoms at rest. Vzz is the tensor's principal value of largest size. A coupling is the size of eQVzz/h, for the isotope's tabulated quadrupole moment Q (Stone, IAEA, INDC(NDS)-0833, 2021). A site's number counts its element's sites in the structure's order."], "caution": "Some of these results are doubtful; see the notes after them.", "structure": {"cell": {"a": 4.124, "b": 12.409, "c": 5.47}, "sites": [["Ni", "4k", 0, 0, 0.2585], ["Ni", "8n", 0, 0.3387, 0.2522], ["Zn", "2b", 0.5, 0, 0], ["Zn", "4i", 0, 0.1687, 0], ["Zn", "4j", 0, 0.1733, 0.5], ["Ge", "2c", 0.5, 0, 0.5]], "relaxed_in": "r²SCAN", "starting_structure": "a calculated one from the Alexandria database"}, "values": {"sites": {"Ni1": {"Vzz_1e21_V_per_m2": -1.06, "asymmetry": 0.55, "isotope": "61Ni", "quadrupole_coupling_size_MHz": 4.14, "highest_NQR_line_MHz": 2.17}, "Ni2": {"Vzz_1e21_V_per_m2": 1.34, "asymmetry": 0.07, "isotope": "61Ni", "quadrupole_coupling_size_MHz": 5.26, "highest_NQR_line_MHz": 2.63}, "Zn1": {"Vzz_1e21_V_per_m2": 2.0, "asymmetry": 0.99, "isotope": "67Zn", "quadrupole_coupling_size_MHz": 5.9, "highest_NQR_line_MHz": 1.56}, "Zn2": {"Vzz_1e21_V_per_m2": -0.71, "asymmetry": 0.05, "Vzz_axis": "along a", "isotope": "67Zn", "quadrupole_coupling_size_MHz": 2.1, "highest_NQR_line_MHz": 0.631}, "Zn3": {"Vzz_1e21_V_per_m2": 0.38, "asymmetry": 0.14, "Vzz_axis": "along b", "isotope": "67Zn", "quadrupole_coupling_size_MHz": 1.13, "highest_NQR_line_MHz": 0.337}, "Ge": {"Vzz_1e21_V_per_m2": 1.28, "asymmetry": 0.94, "isotope": "73Ge", "quadrupole_coupling_size_MHz": 6.08, "highest_NQR_line_MHz": 0.937}}}, "ground_state": {"method": "r²SCAN", "program": "our DFT code", "energy_above_hull_meV_per_atom": 10, "magnetic_order": "none"}, "notes_on_the_results": {"notes": ["The gradient at Ni1 and Ni2 is less sure than the known error says. In our repeats of gradients over 0.3 × 10²¹ V/m² that passed our other checks, our DFT code's and VASP's sizes differed by over a quarter at 17 of 48 sites of Ni and 12 of 44 of Ir, against 4% of all others.", "At Ni1, Ni2 and Ge, a coarser mesh of k-points may change the gradient by up to a quarter, or by 0.04 × 10²¹ V/m² where it is small.", "Where the asymmetry is near 1, Vzz's sign and axis say little.", "The remaining notes are on the crystal's structure and ground state.", "The crystal lies 10 meV per atom above another structure of this formula, one built by analogy with a form of Ni₆Zn₅Si, in space group Immm."]}, "run_times": {"this_property": ["Our DFT code, r²SCAN single point with electric field gradients (12 atoms, 1,344 k-points): 50 s on 16 vCPUs (Intel Xeon).", "Our DFT code, r²SCAN single point with electric field gradients (12 atoms, 576 k-points): 39 s on 4 vCPUs (Intel Xeon).", "Together these used 16 vCPU-minutes."]}}